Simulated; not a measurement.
{"formula": "LaYS3", "space_group": "Pnma", "property": "dielectric response", "method": {"name": "r²SCAN perturbation theory for the field, and r²SCAN+rVV10 finite displacements for the vibrations, at 0 K", "program": "dft", "known_error": "In our tests against measurements, in r²SCAN, electronic permittivities of main-group and closed-shell compounds were typically 4% too high (65 crystals), and static ones under 20 were 4% off (85, mostly measured at room temperature)."}, "notes": ["The indices and the reflectance, at normal incidence, hold well below the gap and above the vibrations, and the polarisability is by Clausius and Mossotti's relation. A single permittivity is a mean over directions, and the single index and the reflectance follow from the mean electronic permittivity. The principal indices are listed lowest first, and the birefringence is their spread.", "Tensors have x along a and y in the plane of a and b, and a Born tensor is that of the atom at its site's listed position, with a row for each direction of the field. An element's sites are numbered in the structure's order.", "The listed frequencies are harmonic, at Γ and transverse, with each degenerate set given once. Stability away from Γ wasn't calculated.", "The remaining notes are on the crystal's structure and ground state.", "The gap in r²SCAN+rVV10 is typically 20 to 30% too narrow, by our tests."], "caution": "The crystal's structure or ground state is in some doubt; see the notes after the results.", "values": {"static_permittivity": 19.4, "electronic_permittivity": 6.21, "ionic_permittivity": 13.2, "refractive_index": 2.49, "principal_refractive_indices": [2.461, 2.477, 2.537], "birefringence": 0.076, "reflectance_below_the_gap": 0.183, "electronic_polarisability_Å3_per_formula_unit": 19.0, "static_permittivity_tensor": [[18.4, 0, 0], [0, 20.3, 0], [0, 0, 19.6]], "electronic_permittivity_tensor": [[6.44, 0, 0], [0, 6.06, 0], [0, 0, 6.13]], "born_charges_e": [{"site": "La", "mean": 4.18, "tensor": [[4.61, 0, 0], [0, 3.69, 0], [0.25, 0, 4.24]]}, {"site": "Y", "mean": 3.97, "tensor": [[4.2, -0.2, 0.1], [-0.05, 3.89, 0.06], [0.4, 0.23, 3.83]]}, {"site": "S1", "mean": -2.75, "tensor": [[-2.38, 0, -0.82], [0, -3.09, 0], [-0.68, 0, -2.78]]}, {"site": "S2", "mean": -2.7, "tensor": [[-3.22, 0.24, 0.39], [0.28, -2.25, -0.12], [0.33, -0.13, -2.64]]}], "infrared_active_frequencies_cm-1": [72, 75, 77, 90, 105, 106, 128, 136, 138, 150, 153, 174, 177, 183, 195, 214, 218, 237, 245, 271, 271, 281, 288, 292, 302], "permittivity_that_each_adds": [0.15, 0.07, 0.34, 1.82, 1.4, 0.0, 0.96, 1.59, 1.26, 0.06, 0.2, 0.12, 0.0, 0.38, 1.29, 0.5, 0.78, 0.52, 0.38, 0.09, 0.08, 0.35, 0.08, 0.54, 0.29], "other_optical_frequencies_cm-1": [36, 64, 73, 76, 79, 91, 100, 107, 118, 122, 144, 145, 149, 163, 165, 165, 172, 212, 221, 227, 231, 243, 243, 274, 276, 277, 284, 289, 295, 320, 339, 345], "highest_polar_longitudinal_frequency_cm-1": 367}, "structure": {"cell": {"a": 7.423, "b": 9.981, "c": 6.764}, "sites": [["La", "4c", 0.0918, 0.25, 0.4653], ["Y", "4a", 0, 0, 0], ["S", "4c", 0.4458, 0.25, 0.6426], ["S", "8d", 0.1869, 0.5704, 0.6777]], "relaxed_in": "r²SCAN+rVV10", "starting_structure": "a guess, made by putting other elements into another crystal's structure, and relaxing or resizing it with learned potentials"}, "ground_state": {"method": "r²SCAN+rVV10", "program": "dft", "energy_above_hull_meV_per_atom": 26, "magnetic_order": "none"}, "notes_on_the_results": {"notes": ["Of the 13.2 that the ions add to the mean permittivity, 1.82 comes from the vibration at 90 cm⁻¹ (kinetic energy 39% S, 38% La and 24% Y), 1.59 from that at 136 cm⁻¹ (53% Y and 46% S) and 1.40 from that at 105 cm⁻¹ (55% La, 24% Y and 21% S). The lowest vibration that adds 0.1 or more is at 72 cm⁻¹ (58% La, 26% Y and 17% S), and adds 0.15. The polar vibrations' mean frequency, weighted by what each adds and taken over inverse squares, is 130 cm⁻¹.", "The lowest optical vibration's kinetic energy is 44% La, 38% S and 18% Y, and the highest one's 100% S.", "The structure's symmetry forbids piezoelectricity.", "The remaining notes are on the crystal's structure and ground state.", "The crystal lies 26 meV per atom above another structure of this formula, one from the Materials Project in space group P2_1/m."]}, "run_times": {"this_property": ["r²SCAN+rVV10 finite-difference Γ-point phonons with their ground state (20 atoms, 36 k-points): 2.8 min on 16 vCPUs (Intel Xeon).", "r²SCAN DFPT permittivity and Born charges with their ground state (20 atoms, 36 k-points, further k-points of its own for the field's response): 91 s on 16 vCPUs (Intel Xeon).", "Together these used 69 vCPU-minutes."]}}